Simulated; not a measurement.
{"formula": "ZrCuSn", "space_group": "Pnma", "property": "vacancy", "of": {"defect": "Cu vacancy", "charge": 0}, "method": {"name": "r²SCAN supercell, relaxed in a fixed cell", "program": "dft", "known_error": "In 25 pure metals the vacancy's energy was 0.3 eV from the measured one on average and up to 1.1 eV off; no alloy or metallic compound was checked, and of magnetic compounds only two oxides, whose O vacancies were 0.3 and 0.9 eV too high."}, "notes": ["It is in a supercell of 48 atoms that repeats every 10.2 Å.", "In the compound the chemical potential of Cu is at most its element's, and wherever it is lower, the vacancy costs less by as much.", "The values leave out spin–orbit coupling."], "caution": "The crystal's structure or ground state is in some doubt; see the notes after the results.", "structure": {"cell": {"a": 6.693, "b": 4.332, "c": 7.711}, "sites": [["Zr", "4c", 0.0006, 0.25, 0.2129], ["Cu", "4c", 0.3065, 0.25, 0.9129], ["Sn", "4c", 0.2191, 0.25, 0.5871]], "relaxed_in": "r²SCAN", "starting_structure": "a calculated one from the Materials Project"}, "values": {"formation_energy_with_its_atom_put_in_its_element_eV": 0.51, "the_same_with_no_atom_moved_eV": 0.72, "element_as": "fcc Cu (space group Fm-3m)", "change_of_net_moment_muB": 0.0}, "ground_state": {"method": "r²SCAN", "program": "dft", "energy_above_hull_meV_per_atom": 0, "magnetic_order": "none"}, "notes_on_the_results": {"notes": ["Relaxing moves the nearest atoms: 4 Sn by between 0.15 Å inwards and 0.09 Å outwards; 2 Zr by 0.02 Å inwards.", "A learned potential (PET-OMat) gave DFT its first guess, and found no other low minimum by pushing the atoms around this vacancy.", "The remaining notes are on the crystal's structure and ground state.", "Learned potentials relaxed some other structures of this formula and put them higher, and DFT didn't calculate them, so one may still be lower."]}, "run_times": {"this_property": ["The learned potential PET-OMat, relaxations of a supercell with a vacancy (47 atoms, 1 defect position): 21 s on 16 vCPUs (AMD EPYC).", "r²SCAN relaxation in a fixed cell, 2 runs (16 k-points, 4 steps): 56 s (48 atoms) and 87 s (47 atoms) on 16 vCPUs (Intel Xeon).", "r²SCAN single point, 5 runs: from 29 s (12 atoms, 768 k-points) to 4.9 min (47 atoms, 192 k-points) on 16 vCPUs (Intel Xeon), summing to 8.9 min.", "r²SCAN single point (12 atoms, 64 k-points): 17 s on 4 vCPUs (Intel Xeon).", "Together these used 3.1 vCPU-hours.", "Its runs, timed or not, include those on the perfect crystal, but not any shared ones behind its element's energy."]}}